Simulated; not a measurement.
{"formula": "LaYI5", "space_group": "P2_1/m", "property": "relaxed structure and formation energy", "method": {"name": "r²SCAN+rVV10", "program": "our DFT code", "known_error": "On layered crystals in our tests, it missed measured formation enthalpies by 0.08 eV per atom and volumes by 1.9% on average. Its competing phases and elements may have used any of our builds. Put on one zero, their energies agreed within 0.13 meV per atom in nine of ten, but about one magnetic run in fifty ended in another state."}, "notes": ["The values with spin–orbit coupling rest on a further run, with no atom moved and the spins started along c. All the others leave it out. In our tests on six compounds, our DFT code and VASP differed by 0.01 eV per atom on average in the coupling's effect on the formation energy.", "The hull is built from a list of measured and predicted phases of these elements, in the same method. Most of those were relaxed by a learned potential and then loosely by DFT, which in a few left the potential's cell as it was.", "In our tests the cohesive energies of 22 transition metals missed by 0.4 eV per atom on average, and a compound carries its elements' errors in proportion.", "A label such as I1 counts that element's sites, in the structure's order.", "Our list of phases has no other structure of this formula, so none was compared.", "Its gap is called direct or indirect in the zone of the magnetic cell, which is twice as large as the crystal's primitive cell and folds its bands.", "r²SCAN+rVV10 can choose the wrong magnetic order, or give one to a crystal that really has none."], "caution": "Some of these results are doubtful; see the notes after them.", "values": {"formation_energy_eV_per_atom": -1.633, "energy_above_hull_meV_per_atom": 20, "cohesive_energy_eV_per_atom": 3.9, "band_gap_eV": 0.41, "gap_is_direct": false, "least_direct_gap_eV": 0.56, "density_g_per_cm3": 5.36, "volume_Å3_per_atom": 38.15, "magnetic_order": "antiferromagnetic", "kind_of_order_is_decided_in_this_method": true, "net_moment_μB_per_formula_unit": 0.0, "formation_energy_with_spin_orbit_eV_per_atom": -1.615, "band_gap_with_spin_orbit_eV": 0.4, "dimensions_of_bonding": 2, "is_polar": false, "nearest_neighbours_Å": {"Y–I": 3.09, "La–I": 3.24}, "neighbours": {"La": "8 I (7 at 3.24 to 3.39 and 1 at 4.17 Å)", "Y": "7 I at 3.09 to 3.36 Å", "I1": "3 La (2 at 3.27 and 1 at 3.39 Å)", "I2": "3 Y (2 at 3.13 and 1 at 3.36 Å)", "I3": "2 Y at 3.09 Å (89° apart) and 1 La at 4.17 Å", "I4 and I5": "1 Y at 3.14 to 3.16 Å and 2 La at 3.24 to 3.25 Å"}, "lowest_mixture_of_other_formulas": [{"formula": "LaI3", "space_group": "Cmcm", "share_of_atoms": 0.571, "formation_energy_eV_per_atom": -1.773, "structure_is_from": "the Materials Project"}, {"formula": "YI2", "space_group": "R3m", "share_of_atoms": 0.429, "formation_energy_eV_per_atom": -1.493, "structure_is_from": "Alexandria"}], "energy_above_that_mixture_meV_per_atom": 20}, "structure": {"cell": {"a": 8.595, "b": 4.328, "c": 14.359, "beta": 90}, "sites": [["La", "2e", 0.0892, 0.25, 0.1597], ["Y", "2e", 0.5847, 0.25, 0.6566], ["I", "2e", 0.1557, 0.25, 0.9272], ["I", "2e", 0.3136, 0.25, 0.4881], ["I", "2e", 0.6505, 0.25, 0.283], ["I", "2e", 0.6346, 0.25, 0.8745], ["I", "2e", 0.9491, 0.25, 0.6736]], "relaxed_in": "r²SCAN+rVV10", "before_relaxation": {"source": "a calculated one from the Alexandria database", "space_group": "P2_1/m", "cell": {"a": 9.297, "b": 4.315, "c": 14.895, "beta": 94.17}, "sites": [["La", "2e", 0.1019, 0.25, 0.1517], ["Y", "2e", 0.5866, 0.25, 0.6555], ["I", "2e", 0.1429, 0.25, 0.9276], ["I", "2e", 0.3234, 0.25, 0.482], ["I", "2e", 0.6295, 0.25, 0.2926], ["I", "2e", 0.6422, 0.25, 0.8687], ["I", "2e", 0.9295, 0.25, 0.6868]]}}, "notes_on_the_results": {"notes": ["DFT reaches this structure both by itself and after a learned potential has taken the relaxation's first steps. No distortion of lower symmetry was looked for, except any that an order of spins or orbitals brings, so the crystal may be unstable against one.", "Through its 8 I, La shares faces with 2 La, edges with 2 La and 2 Y, and corners with 2 Y. Through its 7 I, Y shares edges with 2 La and 4 Y, and corners with 2 La.", "The strongest bonds, judged by their lengths, form layers, and the shortest contact between those is I–I at 4.07 Å.", "The formation energy is relative to double hcp La, hcp Y (ferromagnetic in r²SCAN+rVV10, unlike the real metal; the moments lower that metal by about 40 meV per Y atom) and solid I₂.", "In r²SCAN+rVV10, a gap as narrow as this crystal's is often half the real one, or less."]}, "run_times": {"relaxation_and_ground_state": ["The learned potential PET-MAD, first guess at the structure, which DFT may not use (14 atoms): 18 s on 4 vCPUs (AMD EPYC).", "Our DFT code, r²SCAN+rVV10 single point, 3 runs (14 atoms): from 24 s (36 k-points, light settings) to 45 s (16 k-points, spin-polarised) on 4 vCPUs (Intel Xeon), summing to 1.9 min.", "Our DFT code, r²SCAN+rVV10 single point, 29 runs (spin-polarised): from 8 s (28 atoms, 21 k-points, light settings) to 50 s (14 atoms, 96 k-points) on 16 vCPUs, summing to 9.3 min.", "Our DFT code, r²SCAN+rVV10 relaxation, 6 runs (spin-polarised): from 12 s (14 atoms, 16 k-points, 2 steps) to 1.8 min (14 atoms, 72 k-points, 7 steps) on 16 vCPUs (Intel Xeon), summing to 5.5 min.", "Our DFT code, r²SCAN+rVV10 single point with band energies, 3 runs (28 atoms, spin-polarised): from 50 s (12 k-points, bands at 14 k-points) to 2.0 min (42 k-points, bands at 57 k-points) on 16 vCPUs (Intel Xeon), summing to 4.5 min.", "Our DFT code, r²SCAN+rVV10+SOC single point with band energies (28 atoms, 12 k-points, bands at 14 k-points): 3.1 min on 16 vCPUs (Intel Xeon).", "Together these used 6.1 vCPU-hours."]}}